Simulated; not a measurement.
{"formula": "Ta2WAu", "space_group": "Cmmm", "property": "orbital make-up of the electronic states", "method": {"name": "r²SCAN, with Löwdin's projections of the states", "program": "our DFT code", "known_error": "In our tests on 61 crystals, our DFT code and VASP agreed within 0.05 eV on a centre and 1 point on a share nine times in ten, but another choice of orbitals often changes a share by 10 to 60% of itself, and typically moves a centre by 0.1 eV, or by 0.3 for an early metal's d and 0.7 for a metal's p."}, "notes": ["Our DFT code projects the states on free atoms' orbitals, made orthogonal by Löwdin's method, and our own script averages over energy, so counts and shares are approximate.", "A shell's centre is the mean energy of the middle 80% of its filled states, over all its element's atoms, and its marks are the means around their 10% and 90% points. Its count includes its share of the bonds, so a formally empty shell has one too.", "Energies are from the Fermi level, and states are counted down to −12 eV, or −17 for Ta 5d and W 5d. A shell may have gaps between its marks, so its centre is a mean and needn't be a level. Weight in a distant band can pull a mark far out, and the centre too.", "Densities of states are of both spins, and are converged to about 5%, except beside narrow peaks and in dips. Those at the Fermi level are averaged over about 0.1 eV, so beside a steep edge they take in its tail.", "The rest of the states lies in shells that aren't named, such as most elements' outer s, or in no orbital, as between the atoms. Most metals' empty p shells aren't projected on, so their neighbours' counts and shares take in part of that weight.", "These states are calculated without spin–orbit coupling, which would split Au 5d, Ta 5d and W 5d."], "structure": {"cell": {"a": 3.329, "b": 4.486, "c": 9.16}, "sites": [["Ta", "4k", 0, 0, 0.2459], ["W", "2b", 0.5, 0, 0], ["Au", "2c", 0.5, 0, 0.5]], "relaxed_in": "r²SCAN", "starting_structure": "a calculated one from the Alexandria database"}, "values": {"filled_shells": {"Ta 5d": {"electrons_per_atom": 4.1, "centre_eV": -2.32, "lower_mark_eV": -5.4, "upper_mark_eV": -0.6}, "W 5d": {"electrons_per_atom": 4.9, "centre_eV": -2.6, "lower_mark_eV": -4.4, "upper_mark_eV": -0.9}, "Au 5d": {"electrons_per_atom": 9.5, "centre_eV": -5.43, "lower_mark_eV": -6.9, "upper_mark_eV": -3.2}}, "states_at_the_fermi_level_per_eV_per_atom": 0.51, "mean_states_per_eV_per_atom_in_ranges_from_the_fermi_level": {"−1.5 to 0 eV": 0.82, "−0.3 to 0 eV": 0.48, "0 to 0.3 eV": 0.57, "0 to 1.5 eV": 0.53}, "shares_at_the_fermi_level_percent": {"Ta 5d": 55, "W 5d": 19, "Au 5d": 7, "the rest": 19}, "states_at_the_fermi_level_per_eV_per_atom_of_its_element": {"Ta 5d": 0.56, "W 5d": 0.38, "Au 5d": 0.14}}, "ground_state": {"method": "r²SCAN", "program": "our DFT code", "energy_above_hull_meV_per_atom": 95, "magnetic_order": "none"}, "notes_on_the_results": {"notes": ["Within 1.5 eV of the Fermi level the density of states, per eV and atom and averaged over about 0.1 eV, is highest (1.18) at the lower end of that range. Within 1.5 eV of the Fermi level it is lowest (0.36) at +1.40 eV."]}, "run_times": {"this_property": ["Our DFT code, r²SCAN single point with density of states (4 atoms, 676 k-points, 4,032-point k-mesh for the density of states): 33 s on 4 vCPUs (AMD EPYC)."]}}